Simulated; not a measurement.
{"formula": "Ac2CrTeO8", "space_group": "P-1", "property": "refractive index and optical absorption", "method": {"name": "r²SCAN by independent particles, moved to HSE06's gap, without excitons, local fields, phonons or spin–orbit coupling", "program": "dft", "known_error": "We have no test on magnets, and in our tests on 54 other crystals with direct gaps over 1.2 eV, it missed the refractive index measured below the gap by 3% on average."}, "notes": ["The onsets share the error of HSE06's gap. In our tests on 44 magnetic insulators of 3d metals, HSE06 missed the measured gap, mostly an edge of absorption, by 0.7 eV on average, and was usually too wide.", "The remaining notes are on the crystal's structure and ground state.", "r²SCAN can choose the wrong magnetic order, or give one to a crystal that really has none."], "caution": "Some of these results are doubtful; see the notes after them.", "structure": {"cell": {"a": 5.341, "b": 5.974, "c": 6.273, "alpha": 77.32, "beta": 68.25, "gamma": 76.88}, "sites": [["Cr", "1a", 0, 0, 0], ["Ac", "2i", 0.3673, 0.819, 0.3481], ["Te", "1c", 0, 0.5, 0], ["O", "2i", 0.2084, 0.6933, 0.0578], ["O", "2i", 0.2022, 0.0308, 0.686], ["O", "2i", 0.2227, 0.1932, 0.0598], ["O", "2i", 0.2374, 0.518, 0.6868]], "relaxed_in": "r²SCAN", "starting_structure": "a calculated one from the Alexandria database"}, "values": {"refractive_index_at_long_wavelengths": 2.0, "electronic_permittivity": 4.01, "refractive_index_at_589_nm": 2.08, "refractive_index_at_589_nm_by_polarisation": {"at 11° from a": 1.95, "nearly perpendicular to the ac plane": 2.05, "at 32° from c": 2.23}, "birefringence_at_long_wavelengths": 0.227, "birefringence_at_589_nm": 0.283, "abbe_number": null, "onset_of_direct_absorption_at_1_per_μm_eV": 2.44, "onset_above_band_gap_eV": 0.02, "onset_of_direct_absorption_at_10_per_μm_eV": 3.52, "direct_absorption_at_589_nm_per_μm": 0, "efficiency_of_an_ideal_solar_cell_0.5_μm_thick_by_direct_absorption_percent": 6.6}, "ground_state": {"method": "r²SCAN", "program": "dft", "energy_above_hull_meV_per_atom": 129, "magnetic_order": "antiferromagnetic"}, "notes_on_the_results": {"notes": ["Every transition is moved up by 1.77 eV, which makes the least direct gap 2.42 eV, as in HSE06. That is also its band gap, to within 0.02 eV.", "The transition across r²SCAN's least direct gap is forbidden or nearly so: its Kane energy 2|p|²/m is under 0.01 eV. No transition at that point up to 3.0 eV higher has a mean Kane energy of 1 eV.", "Some polarisation reaches 1 per μm at 2.42 eV, and each has done so by 3.53 eV. But they don't all reach it at once until 3.69 eV.", "Up to 9 eV, the mean ε₂, smoothed by 0.1 eV, has 5 peaks, of which the lowest in energy and the most prominent are 0.37 at 2.6 eV, 2.7 at 3.7 eV, 3.0 at 6.7 eV and 3.7 at 8.5 eV.", "The mean index rises by 0.0563 from 656 to 486 nm, for an Abbe number of 19.2, which doesn't count, since the crystal absorbs at or near those wavelengths.", "Sunlight (AM1.5G) offers 7.3 mA/cm² above the band gap of 2.41 eV, of which a film 500 nm thick on a mirror, with no reflection at its front, absorbs 3.4. With only the radiative loss of a perfect absorber with that gap, a film's efficiency would be 6.6%. That is as uncertain as the absorption near the edge.", "The shift exceeds the gap that it corrects, so the strength of the absorption near the edge is uncertain. Where that absorption is strong, the index is uncertain too, even at long wavelengths. In a magnet one shift for all transitions is crude, and those within an ion's own shell, which colour many such crystals, are missing. If p, d or f levels of Te form a band edge, spin–orbit coupling mixes them, which can brighten a weak or forbidden transition, though not one that parity forbids, and can shrink the spread between polarisations.", "The remaining notes are on the crystal's structure and ground state.", "Without a U, the gap in r²SCAN of a compound with moments on an open d shell can be several times too narrow."]}, "run_times": {"this_property": ["HSE06 single point with band energies (24 atoms, 12 k-points, bands at 6 k-points, spin-polarised): 20 s on 32 vCPUs (AMD EPYC).", "r²SCAN single point with independent-particle optics, 2 runs (24 atoms, 126 k-points, spin-polarised): 50 s (1 k-point for the optics, 90 empty bands) and 25 min (133 empty bands, k·p interpolation between the k-points) on 16 vCPUs (AMD EPYC).", "Together these used 7.0 vCPU-hours."]}}